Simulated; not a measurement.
{"formula": "CoPt", "space_group": "P4/mmm", "property": "dilute substitutional solute", "of": {"solute": "Zr"}, "method": {"name": "r²SCAN supercell, relaxed in a fixed cell and corrected for its strain", "program": "dft", "known_error": "In pure non-magnetic metals, plain r²SCAN missed 22 measured heats of solution by 0.13 eV on average and up to 0.5, 32 changes of volume by 0.6 Å³ and up to 3.8, with transition metals' the worst, and 18 bindings with a vacancy by 0.07 eV and up to 0.2, and all three heats at saturation were 0.3 to 0.7 eV too high; no compound was checked; no magnet was checked in this functional."}, "notes": ["One atom of Zr took the place of one of Co or Pt in a ferromagnetic supercell of 64 atoms that repeats every 10.6 Å, and the atoms were relaxed in the fixed cell. Each of two unlike sites was calculated.", "No site between the atoms was calculated. Each relaxation kept its starting symmetry, so a lower form with less would have been missed. Zero-point motion and the entropy of vibrations are left out.", "The values leave out spin–orbit coupling.", "The remaining notes are on the crystal's structure and ground state.", "r²SCAN puts the magnetic metals Cr, Fe and Co too low in energy beside many of their compounds, so one that has been made can seem unstable, most of all where that element is among its competing phases.", "r²SCAN can give a metal moments that are too large, or that the real one lacks, and can choose the wrong order."], "structure": {"cell": {"a": 2.675, "c": 3.732}, "sites": [["Co", "1a", 0, 0, 0], ["Pt", "1d", 0.5, 0.5, 0.5]], "relaxed_in": "r²SCAN", "starting_structure": "a measured one from the Crystallography Open Database"}, "values": {"replaces": "Co", "heat_of_solution_from_its_element_eV": -2.46, "chemical_potential_of_the_replaced_atom_for_that_heat_from_its_element_eV": -0.1, "heat_of_solution_at_saturation_eV": 1.47, "change_of_volume_Å3_per_solute_atom": 10.2, "solute_moment_μB": -0.1}, "ground_state": {"method": "r²SCAN", "program": "dft", "energy_above_hull_meV_per_atom": 2, "magnetic_order": "ferromagnetic"}, "notes_on_the_results": {"notes": ["Its heat of solution on Co is −2.46 eV, counted from ω-Zr (space group P6/mmm, lower in r²SCAN than its usual form), so dissolving it gives off heat. That is for the growth of the host that favours the solute most, with a chemical potential, counted from the element at 0 K, of −0.10 eV for Co, in equilibrium with solid CoPt₂ from Alexandria. It would be −0.71 eV on Pt, in the growth that favours each. At saturation the heat on Co is 1.47 eV, with chemical potentials, counted from the elements at 0 K, of −3.93 eV for Zr and −0.10 eV for Co, in equilibrium with solid Co₃Pt from the Materials Project and solid ZrPt₃ from the Materials Project. The higher that is, the less dissolves.", "Relaxing moves the nearest atoms: 8 Pt by 0.05 Å outwards on average; 4 Co by 0.11 Å outwards on average. By the cell's stress and the host's bulk modulus, each atom of Zr would swell the crystal by 10.2 Å³, or 76% of a mean atom's volume. For the fixed cell's strain, 0.06 eV has been taken off its energy there. For so large a misfit, larger cells changed the heats by up to 0.2 eV in our tests. The Zr has a moment of 0.13 μB, against the host's. It changes the crystal's net moment by −3.77 μB."]}, "run_times": {"this_property": ["Choice of a supercell: 5 s on 16 vCPUs (Intel Xeon).", "r²SCAN single point, 3 runs (2 atoms, 6,144 k-points, spin-polarised): 11 to 41 s each on 4 vCPUs, summing to 93 s.", "r²SCAN single point, 6 runs (64 atoms, spin-polarised): from 64 s (16 k-points) to 5.6 min (192 k-points) on 16 vCPUs (AMD EPYC), summing to 15 min.", "r²SCAN relaxation in a fixed cell, 4 runs (64 atoms, 16 k-points, spin-polarised): from 61 s (3 steps) to 92 s (5 steps) on 16 vCPUs (AMD EPYC), summing to 5.5 min.", "Together these used 5.7 vCPU-hours.", "Its runs, timed or not, include those on the perfect crystal, but not any shared ones behind its elements' energies and its competing phases."]}}